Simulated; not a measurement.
{"formula": "LaMn3Si2", "space_group": "C2/m", "property": "magnetic moments under pressure", "method": {"name": "r²SCAN, from cells of slightly less and more volume with the shape and atoms relaxed, at 0 K", "program": "dft", "known_error": "In our tests of r²SCAN on three strongly magnetic metals, the net moment's fall with pressure was within 12% of the measured one in two of them, but three times too small in YFe₂, and in 29 crystals whose d ln m/d ln V was 1 or more, another meta-GGA found no magnetic order in half, and typically differed by a factor of two in the rest."}, "notes": ["r²SCAN can give V, Cr or Mn moments that are too large, or that the real metal lacks, and may then make it far too soft. In one test, on ten metals in which a third or more of the atoms were of those elements and had at least 1 μB, three bulk moduli were 24 to 43% below the measured ones, and the rest within 18%.", "The remaining notes are on the crystal's structure and ground state.", "r²SCAN can give a metal moments that are too large, or that the real one lacks, and can choose the wrong order.", "r²SCAN's large moments on Mn made several metals' volumes over 5% too large in our tests."], "structure": {"cell": {"a": 15.463, "b": 4.052, "c": 7.628, "beta": 115}, "sites": [["La", "4i", 0.152, 0, 0.0656], ["Mn", "4i", 0.0369, 0, 0.372], ["Mn", "4i", 0.3176, 0, 0.548], ["Mn", "4i", 0.4127, 0, 0.3383], ["Si", "4i", 0.1906, 0, 0.6747], ["Si", "4i", 0.4792, 0, 0.8274]], "relaxed_in": "r²SCAN", "starting_structure": "a calculated one from the Alexandria database"}, "values": {"log_moment_slope_with_log_volume": 0.79, "hydrostatic_bulk_modulus_GPa": 79.4}, "ground_state": {"method": "r²SCAN", "program": "dft", "energy_above_hull_meV_per_atom": 38, "magnetic_order": "antiferromagnetic"}, "notes_on_the_results": {"notes": ["With 2% less and more volume (steps of 0.02 in ln V), and the shape and atoms relaxed, in the same magnetic order, the pressure changes by +1.64 and −1.53 GPa, which is a bulk modulus of 79.4 GPa. Each 1% of volume changes a by 0.35%, b by 0.33% and c by 0.32%, and the angles too.", "The integral of the spin density's size, which is 2.00 μB per atom, changes by −1.64% when squeezed and by +1.52% when stretched, so d ln m/d ln V is 0.79."]}, "run_times": {"this_property": ["r²SCAN relaxation in a fixed cell, 7 runs (12 atoms, 432 k-points, spin-polarised): from 25 s (1 step) to 2.8 min (4 steps) on 16 vCPUs, summing to 14 min."]}}